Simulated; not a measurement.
{"formula": "HgTaI6", "space_group": "C2/m", "property": "band gap", "method": {"name": "HSE06, without phonons or spin–orbit coupling", "program": "dft", "known_error": "In our one test on a magnet of a 4d or 5d metal HSE06's gap was about 2 eV wider than the measured one, and in 44 magnetic insulators of 3d metals it missed by 0.7 eV on average."}, "notes": ["Whether the gap is direct is judged in the zone of the magnetic cell, which is twice as large as the crystal's primitive cell and folds its bands.", "Spin–orbit coupling, which is left out, may narrow this gap.", "In our tests on 207 iodides, it took 0.2 eV off the gap in the median, and up to 0.5.", "An atomic sphere holds only a third to three quarters of a 4d or 5d ion's spin.", "The remaining notes are on the crystal's structure and ground state.", "The magnetic orders were compared without spin–orbit coupling, which is strong on Ta, and can change which is lowest.", "r²SCAN+rVV10 can choose the wrong magnetic order, or give one to a crystal that really has none."], "caution": "The crystal's structure or ground state is in some doubt; see the notes after the results.", "structure": {"cell": {"a": 7.431, "b": 12.093, "c": 7.353, "beta": 111.04}, "sites": [["Hg", "2a", 0, 0, 0], ["Ta", "2d", 0, 0.5, 0.5], ["I", "4i", 0.2731, 0, 0.7205], ["I", "8j", 0.231, 0.3369, 0.738]], "relaxed_in": "r²SCAN+rVV10", "starting_structure": "a calculated one from the Alexandria database"}, "values": {"band_gap_eV": 1.2, "gap_type": "indirect", "least_direct_gap_eV": 1.25, "band_gap_with_spin_orbit_eV": null, "sizes_of_the_largest_moments_within_atomic_spheres_μB": {"Ta": 0.5}}, "ground_state": {"method": "r²SCAN+rVV10", "program": "dft", "energy_above_hull_meV_per_atom": 55, "band_gap_eV": 0.59, "band_gap_with_spin_orbit_eV": 0.58, "magnetic_order": "antiferromagnetic"}, "notes_on_the_results": {"notes": ["HSE06 with spin–orbit coupling isn't set up here for magnets. The change that the coupling makes in r²SCAN+rVV10 would leave a gap of 1.19 eV, but what it does to this partly filled shell there needn't hold in HSE06.", "The remaining notes are on the crystal's structure and ground state.", "The ground state's band edges weren't searched for again with spin–orbit coupling, so its gap with that may be too wide."]}, "run_times": {"this_property": ["HSE06 single point with band energies (16 atoms, 12 k-points, bands at 10 k-points, spin-polarised): 1.7 min on 16 vCPUs (Intel Xeon)."]}}